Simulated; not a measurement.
{"formula": "MgAuF6", "space_group": "C2/c", "property": "electric field gradients and quadrupole couplings", "method": {"name": "r²SCAN", "program": "dft", "known_error": "These runs use the DFT code's usual PAW data, as the ground state did."}, "notes": ["The gradients are for atoms at rest. Vzz is the tensor's principal value of largest size. A coupling is the size of eQVzz/h, for the isotope's tabulated quadrupole moment Q (Stone, IAEA, INDC(NDS)-0833, 2021). A site's number counts its element's sites in the structure's order.", "Spin–orbit coupling is left out, which can move the gradients at and beside Au. In our tests it moved some heavy elements' by next to nothing, and Bi's in Bi₂Se₃ by over half.", "The gradients are those of the magnetic state, whose order, uneven filling of the orbitals or slight distortion can give a site a gradient or an asymmetry that the structure's symmetry forbids. Where it makes a site's atoms differ, the largest is given. An NQR line leaves out the hyperfine field of that order, which would split it.", "The remaining notes are on the crystal's structure and ground state.", "r²SCAN can choose the wrong magnetic order, or give one to a crystal that really has none."], "caution": "The crystal's structure or ground state is in some doubt; see the notes after the results.", "structure": {"cell": {"a": 4.888, "b": 8.642, "c": 9.437, "beta": 90.93}, "sites": [["Mg", "4e", 0, 0.3241, 0.25], ["Au", "4a", 0, 0, 0], ["F", "8f", 0.1579, 0.1549, 0.3762], ["F", "8f", 0.177, 0.4863, 0.3783], ["F", "8f", 0.1836, 0.1723, 0.8692]], "relaxed_in": "r²SCAN", "starting_structure": "a calculated one from the Alexandria database"}, "values": {"sites": {"Mg": {"Vzz_1e21_V_per_m2": -2.19, "asymmetry": 0.14, "isotope": "25Mg", "quadrupole_coupling_size_MHz": 10.5, "highest_NQR_line_MHz": 3.15}, "Au": {"Vzz_1e21_V_per_m2": -29.6, "asymmetry": 0.03, "Vzz_axis": "towards a neighbouring F", "isotope": "197Au", "quadrupole_coupling_size_MHz": 391, "highest_NQR_line_MHz": 195}, "F1": {"Vzz_1e21_V_per_m2": 24.6, "asymmetry": 0.11}, "F2": {"Vzz_1e21_V_per_m2": 24.9, "asymmetry": 0.1}, "F3": {"Vzz_1e21_V_per_m2": 16.5, "asymmetry": 0.22}}}, "ground_state": {"method": "r²SCAN", "program": "dft", "energy_above_hull_meV_per_atom": 72, "magnetic_order": "antiferromagnetic"}, "notes_on_the_results": {"notes": ["Among the atoms of Au, Vzz lies along 2 different directions.", "By Löwdin's projections in the DFT code, Au's d orbitals hold 8.49 electrons, and dxy + dx²−y² − (dxz + dyz)/2 − dz² is −0.48, with z along the axis of Vzz. These counts move charge from anions to cations, so they compare only between sites with like neighbours, and to about 0.03 electron. A positive imbalance makes Vzz more positive, but uneven p orbitals, which aren't counted, often outweigh it.", "The gradient at Au is less sure than the known error says. Those of linear gold(I) were 11 to 38% too small, and those of square-planar gold(III) up to 1.9 mm/s off, most of all where the measured one is near zero.", "The remaining notes are on the crystal's structure and ground state.", "The crystal's relaxation began in space group P-31c with 16 atoms in the primitive cell, and didn't keep that symmetry.", "Without a U, the gap in r²SCAN of a compound with moments on an open d shell can be several times too narrow."]}, "run_times": {"this_property": ["r²SCAN single point with electric field gradients (16 atoms, 240 k-points, spin-polarised): 3.8 min on 4 vCPUs (Intel Xeon).", "r²SCAN single point (16 atoms, 240 k-points, spin-polarised): 32 s on 16 vCPUs (AMD EPYC).", "Together these used 24 vCPU-minutes."]}}